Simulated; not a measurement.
{"formula": "CaSc2S4", "space_group": "Fd-3m", "property": "band gap under pressure", "method": {"name": "r²SCAN, from cells of slightly less and more volume with the shape and atoms relaxed, at 0 K", "program": "dft", "known_error": "In our tests of r²SCAN on nine mostly stiff crystals without moments, the gap's dE/d ln V was on average 1.0 eV from the measured one and its dE/dP 7 meV per GPa, though a soft crystal's error per GPa can be many times that."}, "notes": ["The remaining notes are on the crystal's structure and ground state.", "The gap in r²SCAN is typically 20 to 30% too narrow, by our tests."], "caution": "Some of these results are doubtful; see the notes after them.", "values": {"gap_slope_with_pressure_meV_per_GPa": -7.5, "gap_slope_with_log_volume_eV": 0.52, "least_direct_gap_slope_with_log_volume_eV": 0.52, "hydrostatic_bulk_modulus_GPa": 68.7}, "structure": {"origin_choice": 2, "cell": {"a": 11.017}, "sites": [["Ca", "8a", 0.125, 0.125, 0.125], ["Sc", "16d", 0.5, 0.5, 0.5], ["S", "32e", 0.2643, 0.2643, 0.2643]], "relaxed_in": "r²SCAN", "starting_structure": "a guess, made by putting other elements into another crystal's structure, and relaxing or resizing it with learned potentials"}, "ground_state": {"method": "r²SCAN", "program": "dft", "energy_above_hull_meV_per_atom": 75, "band_gap_eV": 2.32, "magnetic_order": "none"}, "notes_on_the_results": {"notes": ["With 2% less and more volume (steps of 0.02 in ln V), and the shape and atoms relaxed, the pressure changes by +1.43 and −1.32 GPa, which is a bulk modulus of 68.7 GPa.", "The r²SCAN gap changes by −12 meV when squeezed and by +9 meV when stretched, so dE/d ln V is 0.52 eV and dE/dP is −7.5 meV per GPa.", "The gap stays direct, so the least direct gap has nearly the same slope.", "A slope of under 1 eV in the volume is within the method's error, so even its sign is unsure.", "The remaining notes are on the crystal's structure and ground state.", "The crystal lies 75 meV per atom above another structure of this formula, a measured one (COD 2106988) in space group Pnma."]}, "run_times": {"this_property": ["r²SCAN relaxation in a fixed cell, 3 runs (14 atoms, 5×5×5 k-mesh): from 6 s (1 step) to 11 s (3 steps) on 16 vCPUs (Intel Xeon), summing to 24 s.", "r²SCAN single point with band energies, 3 runs (14 atoms, 3×3×3 k-mesh, bands at 8 k-points): 7 to 10 s each on 4 vCPUs (Intel Xeon), summing to 24 s.", "Together these used 8.0 vCPU-minutes."]}}